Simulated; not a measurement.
{"formula": "Ag2Au3Al2", "space_group": "C2/m", "property": "optical response and colour of a metal", "method": {"name": "r²SCAN", "program": "dft", "known_error": "In our tests on 21 metals, its reflectance near 633 nm missed the measured one by 4 percentage points in the median, but by 19 to 28 in copper, TiN and AuAl₂, and in an earlier test by 38 in VN."}, "notes": ["The spectrum is that of independent particles, without local fields or spin–orbit coupling. The free electrons' damping isn't calculated, but taken as 0.1 eV. The transitions between bands are smeared by 0.1 eV, and their lifetimes, which would smooth peaks and dips, are left out.", "A reflectance is a flat surface's at normal incidence, and the colour is that of its mirror reflection in daylight. They and ε are means over polarisations. The film is free-standing and has that mean ε, and the sunlight is AM1.5G. The sphere is far smaller than the wavelength, and a value for a range is a mean over photon energy. The dip is the lowest clear local minimum from 390 to 750 nm, and its place is only rough.", "r²SCAN puts the filled d bands of Ag and Au too high, so any transitions from them begin too low, in a true metal by some tenths of an eV.", "The lowest plasmon is taken as the first energy at which ε₁ rises through zero with an ε₂ under 2, or under 5 if that zero is sharp."], "structure": {"cell": {"a": 9.238, "b": 4.141, "c": 6.799, "beta": 110.49}, "sites": [["Ag", "4i", 0.3544, 0, 0.2173], ["Au", "2a", 0, 0, 0], ["Au", "4i", 0.1283, 0, 0.4448], ["Al", "4i", 0.3515, 0, 0.7953]], "relaxed_in": "r²SCAN", "starting_structure": "a calculated one from the Alexandria database"}, "values": {"unscreened_plasma_energy_of_free_electrons_eV": 6.68, "least_unscreened_plasma_energy_over_polarisations_eV": 6.06, "polarisation_of_plasmon_and_onset": "in the direction in which the crystal conducts best", "lowest_plasmon_eV": null, "interband_onset_eV": null, "reflectance_percent": {"450 nm": 69, "550 nm": 64, "633 nm": 62, "650 nm": 62}, "permittivity_at_633_nm": {"ε1": -6.5, "ε2": 18}, "dip_in_reflectance": {"wavelength_nm": 630, "reflectance_percent": 62}, "interband_ε2": {"0.5 eV": 72, "0.75 eV": 43, "1 eV": 27, "1.25 eV": 22, "1.5 eV": 17, "2 eV": 18, "3 eV": 8.7, "5 eV": 3.9}, "plasmonic_quality_−ε1/ε2_at_633_nm": 0.36, "colour_CIELAB": {"L*": 84, "a*": -1, "b*": -4, "C*": 4}, "sunlight_absorbed_by_an_opaque_piece_percent": 28, "daylight_through_a_10_nm_film_percent": 21, "width_of_hyperbolic_range_eV": 0.0, "absorption_of_a_small_sphere_in_water_um2_per_um3": {"400 to 700 nm": 15, "700 to 1350 nm": 4.6}, "mean_interband_ε2_from_800_to_2500_nm": 34}, "ground_state": {"method": "r²SCAN", "program": "dft", "energy_above_hull_meV_per_atom": 101, "magnetic_order": "none"}, "notes_on_the_results": {"notes": ["The free electrons' plasma energy is 6.68 eV (7.1 along b, 6.8 along c and 6.1 perpendicular to the bc plane). The plasmon is given for light polarised in the direction in which the crystal conducts best. That polarisation's ε₁ first rises through zero at 6.23 eV, but with an ε₂ of 3.4 that is too damped to count as a plasmon. With such a loss a zero counts only if its width is under a fifth of its energy, and this one's width is more than that energy. That polarisation has no plasmon up to 22 eV.", "For light polarised in the direction in which the crystal conducts best, the ε₂ of the transitions between bands is already over 1 at 0.3 eV, the lowest energy that is looked at, so no onset is given.", "At 633 nm, by axis, ε is −15 + 13i along b, −6.8 + 23i at 7° from a and 2.4 + 19i nearly perpendicular to the ab plane. Depending on the polarisation, the reflectance runs from 51 to 75%, a contrast of 24 points.", "The absorption of a small sphere of it in water has no strong, clear peak between 0.5 and 5 eV, but rises to 110 μm² per μm³ by 5 eV. The sphere's plasmon needs ε₁ near −3.5 and a small ε₂.", "From 5.92 eV to 6.64 eV, ε₁ is negative for one polarisation and positive for another, and that is the widest of several such stretches. But to count as hyperbolic it has to be larger in size than ε₂ in both, and no such range is 0.05 eV wide. Within that stretch it comes nearest at 6.24 eV, where ε is −0.35 + 3.3i at 35° from c and 0.32 + 3.1i at 15° from a."]}, "run_times": {"this_property": ["r²SCAN single point with independent-particle optics (7 atoms, 480 k-points, 240-point k-mesh for the optics, 89 bands, k·p interpolation between the k-points): 72 s on 4 vCPUs (AMD EPYC)."]}}